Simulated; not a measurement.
{"material": "amorphous H₄₀Si₃₀N₂₀O₁₀ at 2.102 g/cm³", "nominal_atomic_percent": {"H": 40.0, "N": 20.0, "O": 10.0, "Si": 30.0}, "how_its_cells_were_made": "Learned potentials (NEPs) cooled 6 melts of about 140 atoms (starting temperature 3500 to 4000 K) at 7.7 to 33 K/ps, at the stated density. Of several coolings of each, the amorphous one of lowest energy was annealed by the learned potential PET-MAD. The amorphous ones were 6 from the NEP fitted to PBEsol. VASP, in r²SCAN+rVV10 without spin, then relaxed each glass's atoms at 0 K. Springs hindered gas molecules from forming while it was hot, and O from bonding to C or H. The density is an input. So fast a quench leaves far more dangling bonds than a real film has, and the composition may really crystallise or unmix.", "cells": 6, "density": {"method": "It's an input.", "g_per_cm3": 2.1}, "pressure": {"method": "The static pressure at that density, in r²SCAN+rVV10 by our DFT code.", "known_error": "It was within 1.5 GPa of VASP's in 19 films. It depends on the quench, and isn't a prediction of a deposited film's stress.", "gpa": 3.2}, "thermal_conductivity": {"method": "Calculated by the harmonic theory of Allen and Feldman, in r²SCAN+rVV10 without spin, by our plane-wave PAW DFT code. That relaxed each cell's atoms again at its volume, to 0.003 eV/Å, and found its force constants by perturbation theory, at 500 eV and the k-point (¼, ¼, ¼). They were interpolated to 4×4×4 wavevectors, with the long-ranged forces of the Born charges. A mode's diffusivity sums its couplings to the others by the heat flux, and we gave that sum's delta function a Gaussian's standard deviation of 1.7 to 1.8 meV, which is four spacings of the lower half of the modes. The modes have Bose–Einstein statistics, and the structure is frozen at every temperature. Anharmonicity, the long free paths of sound waves, any electrons' heat and a film's interfaces are left out.", "known_error": "It failed its check, and can read far too low. For 17 films of silicon nitride, silicon and carbon at room temperature, it gave a median 0.7 of the measured value, and 0.4 to 1.0 for eight in ten. It told them apart no better than one constant does. Hydrogenated silicon came out at a third of the measured value, and a bulk diamond-like carbon at under a tenth. Three carbon films read 0.8 to 1.5 at room temperature, and 0.4 to 0.9 at 100 K.", "numerical_tests": "In tests on ten networks' cells, more k-points moved the value at 300 K by 1% or less, and the Born charges' forces by up to 3%. Twice the atoms raised silicon's by 11%. VASP's force constants, with our own sum, agreed within about 1% in one cell.", "cautions": ["Some of these results are doubtful; see the notes after them."], "at_300_k_w_per_m_k": 0.603, "its_standard_error_over_the_cells": 0.02, "by_cell_at_300_k_w_per_m_k": {"1": 0.556, "2": 0.663, "3": 0.595, "4": 0.645, "5": 0.527, "6": 0.634}, "thermal_diffusivity_at_300_k_mm2_per_s": 0.328, "by_temperature_w_per_m_k": {"100 K": 0.304, "150 K": 0.412, "200 K": 0.49, "250 K": 0.552, "300 K": 0.603, "400 K": 0.68, "500 K": 0.731, "600 K": 0.766}, "notes_on_the_results": {"cautions": ["In cell 2, some interpolated modes away from Γ are imaginary, and are left out."]}}, "minimum_thermal_conductivity": {"method": "Cahill and Pohl's formula, for comparison, with the speeds of sound from Voigt's averages of VASP's r²SCAN+rVV10 elastic constants. For those a learned potential proposed how the ions follow a strain.", "known_error": "For 17 films, the value at 300 K was a median 0.75 of the measured one, and 0.55 to 1.5 for eight in ten. It told them apart no better than one constant does.", "longitudinal_and_transverse_speeds_km_per_s": [6.23, 3.34], "at_300_k_w_per_m_k": 1.2, "at_high_temperature_w_per_m_k": 1.5}, "thermodynamics": {"method": "Our harmonic sums over the same r²SCAN+rVV10 modes of our DFT code, at constant volume.", "known_error": "They weren't checked against measurements. They leave out anharmonicity, expansion, the glass transition and the configurational entropy.", "heat_capacity_j_per_g_k": {"100 K": 0.28, "150 K": 0.443, "200 K": 0.597, "250 K": 0.744, "300 K": 0.876, "400 K": 1.09, "500 K": 1.25, "600 K": 1.36}, "vibrational_entropy_at_300_k_j_per_k_and_mole_of_atoms": 10.2, "zero_point_energy_mev_per_atom": 156.0}, "vibrations": {"method": "Our sums over the same harmonic r²SCAN+rVV10 modes and Allen–Feldman diffusivities of our DFT code, with the cells pooled. A participation ratio is 1 where all atoms share a mode's energy equally.", "known_error": "They weren't checked against measurements. In four cells of various glasses, VASP's wavenumbers agreed within about 5 cm⁻¹ (root mean square). So small a cell describes the lowest band poorly, and overstates a localised mode's participation ratio.", "columns": ["per cent of the modes", "their mean diffusivity in mm²/s", "per cent of the conductivity at 300 K", "their mean participation ratio at Γ", "per cent of the infrared intensity at Γ, by the Born charges of every cell"], "by_wavenumber_per_cm": {"0 to 200": [12.5, 0.586, 46.8, 0.27, 0.2], "200 to 400": [17.0, 0.346, 32.9, 0.31, 2.3], "400 to 600": [10.8, 0.181, 8.4, 0.23, 5.3], "600 to 800": [14.0, 0.102, 4.0, 0.17, 14.0], "800 to 1000": [22.0, 0.17, 6.2, 0.22, 52.4], "1000 to 1200": [9.8, 0.158, 1.7, 0.14, 13.9], "1200 to 1400": [0.5, 0.031, 0.0, 0.02, 0.7], "1800 to 2000": [0.1, 0.004, 0.0, 0.01, 0.5], "2000 to 2200": [0.6, 0.004, 0.0, 0.01, 0.6], "2200 to 2400": [11.8, 0.009, 0.0, 0.02, 9.5], "2400 to 2600": [0.3, 0.0, 0.0, 0.01, 0.1], "3200 to 3400": [0.1, 0.0, 0.0, 0.01, 0.1], "3400 to 3600": [0.5, 0.0, 0.0, 0.01, 0.4]}}, "dielectric_response": {"method": "Perturbation theory in r²SCAN+rVV10 by our DFT code, on a shifted 2×2×2 mesh, with the ions' part from the harmonic modes at Γ. One soft mode can dominate that part in a cell, so these are medians over every cell.", "known_error": "These weren't checked against measurements, and defect levels in a quenched cell's gap can inflate them. In 16 cells the electronic constant was a median 7% above that of a method in VASP, and the static one 11%.", "electronic_dielectric_constant": 3.27, "static_dielectric_constant": 5.33, "mean_born_charges_e": {"H": -0.38, "N": -2.24, "O": -1.9, "Si": 2.63}}, "run_times": ["r²SCAN+rVV10 relaxation, perturbation theory with a field and Allen–Feldman sums in our DFT code, 6 runs (140 atoms): 1,344 to 1,877 s each on 16 vCPUs (AMD EPYC, Intel Xeon)."]}